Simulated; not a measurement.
{"material": "amorphous Al₅₈Sr₂₂Hf₂₀ oxide", "nominal_atomic_percent": {"Al": 23.29, "Hf": 8.03, "O": 59.84, "Sr": 8.84}, "how_its_cells_were_made": "The learned potential PET-MAD-S 1.6 cooled 6 melts of about 100 atoms (starting temperature 3600 to 4200 K) at 80 to 92 K/ps, with its pressure corrected to DFT's, to 45% of their starting temperature, and then to 300 K in a few ps. VASP, in r²SCAN+rVV10 without spin, then relaxed each glass's atoms and volume at 0 K. Springs kept the hot anions from pairing. So fast a quench leaves more disorder than a real glass has, and the composition may really crystallise or unmix.", "cell": "Number 5 of 6. One cell's values scatter about the glass's.", "atoms_in_the_cell": {"Al": 24, "Hf": 8, "O": 61, "Sr": 9}, "structure": {"method": "A learned potential's quench, last relaxed in r²SCAN+rVV10 by our DFT code.", "cubic_cell_side_angstrom": 11.068, "positions_angstrom": {"Al": [[0.37, 5.96, 0.32], [2.08, 5.58, 8.97], [9.05, 1.26, 10.34], [0.75, 1.64, 0.14], [3.54, 4.77, 0.28], [9.61, 7.09, 8.84], [1.03, 8.48, 9.59], [2.36, 10.79, 1.48], [9.24, 10.02, 8.11], [5.19, 1.86, 7.9], [0.18, 0.97, 6.33], [2.85, 10.98, 7.84], [5.14, 2.29, 5.05], [3.33, 1.58, 10.37], [5.04, 0.86, 1.83], [1.68, 7.32, 5.1], [3.38, 8.42, 7.99], [9.23, 4.28, 10.2], [4.55, 7.59, 5.37], [0.23, 3.02, 8.62], [5.18, 4.75, 8.83], [4.67, 8.92, 2.59], [7.34, 3.07, 3.01], [3.97, 6.21, 3.05]], "Hf": [[6.69, 7.54, 8.1], [10.44, 0.88, 2.71], [10.3, 5.22, 6.77], [6.18, 2.96, 0.01], [1.24, 8.38, 2.37], [7.6, 9.5, 2.87], [6.06, 10.23, 6.12], [2.62, 3.08, 2.62]], "O": [[10.36, 4.61, 0.41], [7.72, 9.34, 7.49], [6.04, 7.97, 6.19], [7.64, 4.25, 10.87], [0.86, 2.19, 1.81], [6.37, 0.64, 7.5], [0.96, 10.51, 2.48], [9.42, 10.21, 2.61], [10.29, 0.82, 0.43], [3.55, 4.88, 2.03], [10.84, 2.55, 7.0], [7.97, 7.78, 3.65], [9.22, 4.4, 5.41], [2.01, 5.45, 10.79], [1.36, 2.37, 9.74], [3.77, 2.85, 4.16], [1.83, 0.61, 6.64], [1.41, 4.0, 3.76], [8.89, 2.18, 3.0], [7.61, 4.75, 2.69], [2.19, 9.67, 8.76], [9.44, 5.22, 8.74], [5.11, 5.07, 10.64], [3.52, 4.88, 8.37], [4.62, 5.97, 4.66], [4.72, 2.9, 6.63], [3.75, 1.14, 8.7], [7.47, 8.93, 0.95], [5.65, 3.02, 9.13], [3.45, 3.02, 0.33], [7.54, 10.43, 4.79], [7.46, 1.51, 10.91], [8.79, 10.83, 9.56], [10.94, 1.02, 4.61], [1.08, 8.87, 0.3], [6.7, 2.95, 4.64], [10.45, 8.85, 8.71], [4.03, 9.93, 7.02], [6.01, 2.34, 2.03], [9.96, 10.95, 6.84], [5.0, 8.21, 8.85], [3.36, 0.91, 2.39], [2.49, 7.08, 3.49], [5.03, 7.28, 2.15], [2.11, 0.48, 11.05], [4.59, 9.0, 4.33], [0.78, 8.66, 4.43], [0.72, 6.02, 5.72], [0.85, 4.62, 8.14], [9.75, 2.68, 9.55], [8.06, 7.52, 9.61], [9.37, 6.99, 7.0], [5.68, 10.35, 2.26], [0.16, 6.78, 1.87], [5.06, 0.56, 5.05], [3.12, 9.27, 1.92], [2.16, 7.3, 8.77], [10.95, 6.97, 10.05], [4.87, 0.93, 0.06], [3.03, 7.62, 6.28], [6.3, 5.62, 7.84]], "Sr": [[9.53, 8.85, 5.32], [2.8, 10.77, 4.62], [7.05, 6.46, 0.98], [2.72, 4.21, 5.96], [7.13, 5.65, 4.94], [10.23, 4.59, 3.03], [8.55, 1.86, 5.69], [6.4, 10.3, 10.13], [9.69, 9.25, 0.2]]}}, "density": {"method": "The volume that VASP's r²SCAN+rVV10 gave after the learned potential's quench.", "known_error": "It was 4% from the measured density (root mean square) in 45 oxide glasses and dense films.", "g_per_cm3": 4.7}, "thermal_conductivity": {"method": "Calculated by the harmonic theory of Allen and Feldman, in r²SCAN+rVV10 without spin, by our plane-wave PAW DFT code. That relaxed the cell's atoms again at its volume, to 0.003 eV/Å, and found its force constants by perturbation theory, at 500 eV and Γ. They were interpolated to 4×4×4 wavevectors, with the long-ranged forces of the Born charges. A mode's diffusivity sums its couplings to the others by the heat flux, and we gave that sum's delta function a Gaussian's standard deviation of 1.2 meV, which is four spacings of the lower half of the modes. The modes have Bose–Einstein statistics, and the structure is frozen at every temperature. Anharmonicity, the long free paths of sound waves, any electrons' heat and a film's interfaces are left out.", "known_error": "It usually reads low, and it failed its check on films. For about 55 bulk oxide glasses at room temperature, it gave a median 0.8 of the measured value, and 0.65 to 1.1 for eight in ten. About a quarter of those were measured as diffusivities, which we multiplied by our own heat capacities. For 19 oxide and nitride films the median was 0.8 too, but that range was 0.5 to 1.6, and it predicted the changes between one laboratory's films no better than assuming none. In–Zn and In–Ga–Zn oxides read 0.45 to 0.75, and no oxide of Hf or Zr could be checked. Other temperatures are nearly unchecked, and the cold values can be much lower still, as Si₃N₄'s was at 100 K.", "at_300_k_w_per_m_k": 0.815, "along_x_y_and_z_at_300_k_w_per_m_k": [0.813, 0.83, 0.804], "by_temperature_w_per_m_k": {"100 K": 0.4, "150 K": 0.56, "200 K": 0.674, "250 K": 0.756, "300 K": 0.815, "400 K": 0.893, "500 K": 0.938, "600 K": 0.966}}, "dielectric_response": {"method": "Perturbation theory in r²SCAN+rVV10 by our DFT code, on a shifted 2×2×2 mesh, with the ions' part from the harmonic modes at Γ. One soft mode can dominate that part in a cell.", "known_error": "These weren't themselves checked against measurements. In 356 oxide cells both constants were a median 2% above those of a method in VASP, whose static constant erred by about 25% against measured oxides. That one was 1.6 to 1.8 times too high for five of nine films with much La or Zr, and only 0.4 to 0.6 of the four highest measured constants, those of Nb₂O₅, SrTa₂O₆, LaLuO₃ and a bismuth borate.", "electronic_dielectric_constant": 3.05, "static_dielectric_constant": 11.8, "mean_born_charges_e": {"Al": 2.7, "Hf": 4.28, "O": -1.98, "Sr": 2.46}}, "run_times": ["r²SCAN+rVV10 relaxation, perturbation theory with a field and Allen–Feldman sums in our DFT code (102 atoms): 676 s on 16 vCPUs (AMD EPYC)."]}